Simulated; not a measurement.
{"formula": "Li3Cr2TiO6", "space_group": "P-1", "property": "band gap", "method": {"name": "HSE06, without phonons or spin–orbit coupling", "program": "dft", "known_error": "In our tests on 44 magnetic insulators of 3d metals, HSE06 missed the measured gap, mostly an edge of absorption, by 0.7 eV on average, and was usually too wide."}, "notes": ["Whether the gap is direct is judged in the zone of the magnetic cell, which is twice as large as the crystal's primitive cell and folds its bands.", "HSE06 can hold up moments and open a false gap in a compound that is really a metal, as many with one d electron or a mixed valence are.", "The remaining notes are on the crystal's structure and ground state.", "The crystal's structure is within 0.1 Å of space group C2/m.", "r²SCAN+U can choose the wrong magnetic order, or give one to a crystal that really has none.", "With a U, an order of the d orbitals can distort a crystal far more than it really does."], "caution": "The crystal's structure or ground state is in some doubt; see the notes after the results.", "values": {"band_gap_eV": 2.13, "gap_type": "indirect", "least_direct_gap_eV": 2.24, "sizes_of_the_largest_moments_within_atomic_spheres_μB": {"Cr": 2.43, "Ti": 0.65}}, "structure": {"cell": {"a": 2.929, "b": 5.874, "c": 6.603, "alpha": 103.36, "beta": 102.76, "gamma": 90.59}, "sites": [["Li", "1a", 0, 0, 0], ["Li", "2i", 0.3317, 0.6654, 0.6569], ["Cr", "2i", 0.3279, 0.1665, 0.6649], ["Ti", "1c", 0, 0.5, 0], ["O", "2i", 0.1636, 0.599, 0.3316], ["O", "2i", 0.1796, 0.0692, 0.3462], ["O", "2i", 0.4891, 0.743, 0.0119]], "relaxed_in": "r²SCAN+U (U = 1 eV on Cr and 1.4 eV on Ti)", "starting_structure": "a calculated one from the Materials Project"}, "ground_state": {"method": "r²SCAN+U", "program": "dft", "energy_above_hull_meV_per_atom": 27, "band_gap_eV": 1.27, "magnetic_order": "antiferromagnetic"}, "notes_on_the_results": {"notes": ["The remaining notes are on the crystal's structure and ground state.", "The crystal's relaxation began in space group C2/m with 12 atoms in the primitive cell, and didn't keep that symmetry.", "The lowest calculated mixture of competing phases rests on the fitted energy of Cr, with which that metal's compounds are usually off by 0.1 eV for each of its atoms, and seldom by over 0.3. Alloys and other metal-rich compounds of Cr are left out in r²SCAN+U, and one of them might lower the mixture."]}, "run_times": {"this_property": ["HSE06 single point with band energies (24 atoms, 48 k-points, bands at 5 k-points, spin-polarised): 84 s on 16 vCPUs (Intel Xeon)."]}}